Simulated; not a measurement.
{"formula": "Ba2Ni2Sb2N", "space_group": "C2/m", "property": "Mössbauer parameters", "of": {"nucleus": "121Sb"}, "method": {"name": "r²SCAN", "program": "dft", "known_error": "In our tests its isomer shifts missed 16 measured ones by 0.5 mm/s on average, and its quadrupole couplings missed 83 measured ones of various elements, three of them Sb's, by 10% in the median."}, "notes": ["The parameters are for atoms at rest. Velocities are for the γ ray of 37.13 keV. The coupling is eQVzz, for the ground level's tabulated quadrupole moment Q of −543 mb (Stone, IAEA, INDC(NDS)-0833, 2021).", "The hyperfine field rests on the calculated magnetic order, leaves out its orbital and dipolar parts, and isn't given as a value. At Sb in Pd₂MnSb it was 15% too large (Phys. Rev. C 13, OSTI 7362589).", "The isomer shift is against InSb, from the density at the nucleus by a straight line that is fitted to the measured shifts of 16 sites. In our tests that line put InSb itself at +0.47 mm/s, and not at zero. How well it ranks similar crystals hasn't been tested.", "Spin–orbit coupling is left out, which can move the gradients at and beside Sb. In our tests it moved some heavy elements' by next to nothing, and Bi's in Bi₂Se₃ by over half.", "The gradients are those of the magnetic state, whose order, uneven filling of the orbitals or slight distortion can give a site a gradient or an asymmetry that the structure's symmetry forbids."], "caution": "The crystal's structure or ground state is in some doubt; see the notes after the results.", "values": {"sites": {"Sb": {"isomer_shift_mm_per_s": 0.71, "quadrupole_coupling_mm_per_s": 4.98, "Vzz_1e21_V_per_m2": -11.3, "asymmetry": 0.79, "Vzz_axis": "at 61° to its shortest bond (to Ni)", "contact_hyperfine_field_T": null}}}, "structure": {"cell": {"a": 12.956, "b": 4.25, "c": 7.693, "beta": 127.15}, "sites": [["Ba", "4i", 0.4473, 0, 0.1881], ["Ni", "4i", 0.1587, 0, 0.2446], ["Sb", "4i", 0.2022, 0, 0.6193], ["N", "2a", 0, 0, 0]], "relaxed_in": "r²SCAN", "starting_structure": "a calculated one from the Alexandria database"}, "ground_state": {"method": "r²SCAN", "program": "dft", "energy_above_hull_meV_per_atom": 9, "magnetic_order": "ferromagnetic", "kind_of_order_is_decided_in_this_method": false}, "notes_on_the_results": {"notes": ["At Sb the calculation gives a contact hyperfine field of +3.2 T, counted as positive along the crystal's net spin moment.", "By Löwdin's projections, Sb's valence shell holds 1.60 s and 3.68 p electrons, of which the p orbital along the axis of Vzz holds 1.28 electrons, and the two across it 1.20 each on average. These counts move charge from anions to cations, so they compare only between sites with like neighbours, and to about 0.03 electron. In our tests an imbalance of under 0.2 electron followed the gradient poorly. In a few test crystals an s electron was worth about −19 mm/s of shift, and a p electron +1.", "The remaining notes are on the crystal's structure and ground state.", "The magnetic order is undecided, since the lowest states are too close to rank with confidence. DFT often gives a metal weak moments that the real one lacks, so this one's may not be real."]}, "run_times": {"this_property": ["r²SCAN single point with electric field gradients, 2 runs (7 atoms, spin-polarised): 64 s (1,215 k-points) and 2.9 min (2,400 k-points) on 16 vCPUs (AMD EPYC).", "r²SCAN single point (7 atoms, 540 k-points, spin-polarised): 49 s on 16 vCPUs (AMD EPYC).", "Together these used 77 vCPU-minutes."]}}